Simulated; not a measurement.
{"property": "hyperfine couplings of a paramagnetic defect, as ESR and ENDOR would see them", "host": "zinc-blende InP", "formula": "InP", "defect": "O on a site of P next to O on a site of P", "symbol": "O_P–O_P", "charge": 1, "spin_S": "1/2", "method": "Every coupling is calculated by DFT, and not measured, in the plane-wave PAW program VASP 6.6.1 (a patched build), with the tensors as in Szász, Hornos, Marsman and Gali (Phys. Rev. B 88, 075202). Each is under its method's name: the screened hybrid HSE06; DD-PBE0, an unscreened hybrid with a share of 1/ε∞ = 0.103 of exact exchange (with ε∞ from r²SCAN in our DFT code); the meta-GGA r²SCAN; or the GGA PBEsol. With less exact exchange a trapped carrier tends to spread further. The cell has 216 sites, on r²SCAN's lattice from our DFT code, with one mean-value k-point, a cutoff of 400 eV and the PAW files In, O and P_GW. The starting structure and the spin came from an earlier search over sites, shapes and spins, in r²SCAN and HSE06 in our DFT code. HSE06 relaxed it at that spin, aiming at forces under 0.05 eV/Å. Each method was then made self-consistent at that one structure and spin, from HSE06's orbitals. To show the one k-point's error, which is probably smaller in the hybrids, PBEsol was also run on a 2×2×2 Monkhorst–Pack mesh. The contact term includes VASP's perturbative term for the core's polarisation at O, which VASP finds with a GGA's potential in every method. It leaves out the frozen core's polarisation at In and P. No quadrupole coupling is given for In, as the field gradient there depends too much on the PAW file or on spin–orbit coupling. The calculation is scalar-relativistic, with no spin–orbit coupling, and so has no g shift and no orbital term. It has no vibrations either. Nuclear spins, moments and abundances are from EasySpin's table, after Stone (IAEA INDC(NDS)-0658 and 0650).", "lab_check": "For nuclei other than transition-metal guests' own, the method passed its check against 73 measured couplings of 45 centres: HSE06's median error in a coupling's size was 7%, with 65 within 30%. DD-PBE0's was 7%, r²SCAN's 10% and PBEsol's 19%. HSE06's median error in 16 measured quadrupole couplings' sizes was 8%, and 58 of 71 centres had the point group of their source's model. Signs weren't checked, and many of the measured values were read from abstracts or from others' tables. Another 8 measured centres have no finished calculation.", "known_error": "In tests in HSE06 on a few centres, the largest coupling of the atom with the most spin changed by up to 7% in a cell twice as large (5 centres, in SiC, AlN, Si₃N₄ and HfO₂), by up to 3% with a higher cutoff and finer grids (9 centres), and by under 1% when relaxed further (10). In the first two of those tests, weaker couplings changed by up to 11% and 6%. All of those were at the Γ point. For five more centres in smaller cells of InGaZnO₄, In₂O₃ and ZnO, three of them at a mean-value point, the higher cutoff and finer grids changed none by over 4%. In narrower gaps the spin reaches further, and the errors are larger: for Se⁺ in Si, in PBEsol, 512 sites on a mesh changed the nearest Si's coupling by about 20%, and a weaker one by over a factor of two. Each PAW file was tested on a few small radicals or free ions, against all-electron X2C in PySCF in the same functional, with the coupling's operator by our own code. Each isotope below has VASP's error in a for the worst test with s-like spin, and for the worst with pure p or d spin, whose a comes from polarisation alone, where there was such a test. Those errors are percentages of the all-electron HSE06 value, and a positive one lies on the side away from zero. With p or d spin, much of r²SCAN's and PBEsol's difference from HSE06 in a is this error in the core's treatment, so b and the atoms' spins compare the functionals more fairly. The field gradients weren't tested in that way. Quadrupole couplings of B, Zn, Ga, Ge and In may be somewhat off. Searching 61 defects again, with three times the random moves, found a lower state at 7 of their 183 stable charges (4%).", "definitions": "Couplings are for H = S·A·I, with the state's whole spin S, and include the sign of the isotope's magnetic moment. The isotropic part a is the contact term. The axial part b is half of the dipolar principal value of largest size, so an axial tensor has a + 2b along its axis and a − b across it. At g = 2, 28.0 MHz splits a line by 1 mT. Vzz is the electric field gradient's principal value of largest size, and η is |Vxx − Vyy|/|Vzz|. In the methods other than HSE06, b and Vzz are from the principal values whose axes lie nearest to HSE06's. An atom's spin is the net spin, in electrons, of all the space that is nearer to it than to any other atom, so a vacancy's is shared among its neighbours. The parts by angular momentum are those within its PAW sphere, which misses much of a diffuse orbital and can take in some of a neighbour's. Places are in Å from the defect's middle. They and the axes are in the Cartesian frame of the primitive cell below. A small v is a vacancy.", "notes": ["In the search this charge was never the lowest, at any Fermi level in the gap, so it would be seen only out of equilibrium, as after light or irradiation."], "structure_in_HSE06": {"in_words": "One O lies 0.43 Å from a 4-fold site of P, with 3 In at 2.21 Å. One O lies on a 4-fold site of P, with 4 In at 2.27 to 2.43 Å. Those two atoms are 4.77 Å apart.", "atoms_as_element_x_y_z_spin": ["O 1.69 -1.69 -0.08 0.06", "O -1.69 1.69 0.08 0.09", "In 2.84 -2.84 1.41 0.00", "In 2.80 -0.16 -1.22 0.01", "In 0.16 -2.80 -1.22 0.01", "In -2.96 2.96 1.47 0.01", "In -2.89 0.22 -1.21 0.01", "In -0.22 2.89 -1.21 0.01", "In -0.22 0.22 1.35 0.35"]}, "spin_on_all_atoms_by_element": {"HSE06": {"In": 0.47, "O": 0.14, "P": 0.39}, "DD-PBE0": {"In": 0.45, "O": 0.14, "P": 0.41}, "r²SCAN": {"In": 0.45, "O": 0.14, "P": 0.41}, "PBEsol": {"In": 0.43, "O": 0.14, "P": 0.43}, "PBEsol on the mesh": {"In": 0.43, "O": 0.13, "P": 0.43}}, "isotopes": {"¹⁷O": {"I": "5/2", "γ/2π_MHz/T": -5.774, "Q_barn": -0.0256, "natural_abundance_percent": 0.038, "tests_on_radicals": {"with s-like spin": {"all_electron_a_in_HSE06_MHz": -275, "VASP's_error_percent": {"HSE06": 3, "r²SCAN": 15, "PBEsol": 6}}, "with pure p spin": {"all_electron_a_in_HSE06_MHz": -58.8, "VASP's_error_percent": {"HSE06": 5, "r²SCAN": 69, "PBEsol": 19}}, "VASP's_error_in_b_in_HSE06_percent": 2}}, "¹¹⁵In": {"I": "9/2", "γ/2π_MHz/T": 9.386, "Q_barn": 0.77, "natural_abundance_percent": 95.71, "tests_on_radicals": {"with s-like spin": {"all_electron_a_in_HSE06_MHz": 3007, "VASP's_error_percent": {"HSE06": -1, "r²SCAN": 1, "PBEsol": 4}}, "with pure p spin": {"all_electron_a_in_HSE06_MHz": -489, "VASP's_error_percent": {"HSE06": 8, "r²SCAN": 53, "PBEsol": 2}}, "VASP's_error_in_b_in_HSE06_percent": 2}}, "³¹P": {"I": "1/2", "γ/2π_MHz/T": 17.251, "natural_abundance_percent": 100.0, "tests_on_radicals": {"with s-like spin": {"all_electron_a_in_HSE06_MHz": 1159, "VASP's_error_percent": {"HSE06": 2, "r²SCAN": -4, "PBEsol": 3}}, "with pure p spin": {"all_electron_a_in_HSE06_MHz": 131, "VASP's_error_percent": {"HSE06": 14, "r²SCAN": -21, "PBEsol": 31}}, "VASP's_error_in_b_in_HSE06_percent": -1}}}, "about_the_shells": "No symmetry was imposed on the runs. The approximate point group has those of the crystal's operations that keep the nearby atoms within 0.07 Å (0.2 Å in a flexible network, if its bonds match), and the main spins and their couplings within 15%, in HSE06 or on a mesh if one was run. Spins and tensors are averaged over it, since the supercell and its k-point often have less symmetry than the defect. Where they split like nuclei by more than that, the group found is too low. A shell is the nuclei of one element that lie about as far from the defect's middle and whose principal values match within about 5% of the largest, by symmetry or by chance. Its values are their mean, and its place, neighbours and axis are those of one of them. Only the defect's own atoms, those with the most spin and the most strongly coupled are given, and none that lies nearly as close to the defect's image in the next cell. The values are for one frozen structure, whose spin can be gathered on fewer atoms than ESR finds. A real centre that hops or tunnels between like distortions shows their average, and one on another of the host's sites may differ.", "approximate_point_group": "Cs", "shells": [{"nucleus": "¹⁷O", "count": 1, "role": "the defect's own", "place_Å": "-1.69 1.69 0.08", "from_the_nearest_atom_with_the_most_spin_Å": 2.43, "neighbours": "4 In at 2.27 to 2.43 Å", "spin_on_each_atom": {"HSE06": 0.086, "DD-PBE0": 0.084, "r²SCAN": 0.084, "PBEsol": 0.082, "PBEsol on the mesh": 0.081}, "spin_in_its_sphere_in_HSE06": {"s": 0.012, "p": 0.046}, "isotropic_a_MHz": {"HSE06": -107, "DD-PBE0": -104, "r²SCAN": -102, "PBEsol": -101, "PBEsol on the mesh": -103}, "core's_part_of_a_in_HSE06_MHz": 5.9, "axial_b_MHz": {"HSE06": -9.38, "DD-PBE0": -8.78, "r²SCAN": -9.06, "PBEsol": -7.76, "PBEsol on the mesh": -7.46}, "principal_values_in_HSE06_MHz": [-126, -98.2, -97.7], "axis_of_b_in_HSE06": "-0.69 0.69 -0.22", "quadrupole_coupling_eQVzz/h_MHz": {"HSE06": 1.67, "DD-PBE0": 1.5, "r²SCAN": 1.49, "PBEsol": 1.32, "PBEsol on the mesh": 1.43}, "η_in_HSE06": 0.12}, {"nucleus": "¹⁷O", "count": 1, "role": "the defect's own", "place_Å": "1.69 -1.69 -0.08", "from_the_nearest_atom_with_the_most_spin_Å": 3.05, "neighbours": "3 In at 2.21 Å", "spin_on_each_atom": {"HSE06": 0.056, "DD-PBE0": 0.054, "r²SCAN": 0.057, "PBEsol": 0.053, "PBEsol on the mesh": 0.052}, "spin_in_its_sphere_in_HSE06": {"s": 0.006, "p": 0.027}, "isotropic_a_MHz": {"HSE06": -48.1, "DD-PBE0": -45.0, "r²SCAN": -48.9, "PBEsol": -42.2, "PBEsol on the mesh": -41.5}, "core's_part_of_a_in_HSE06_MHz": 3.72, "axial_b_MHz": {"HSE06": -5.41, "DD-PBE0": -5.31, "r²SCAN": -5.74, "PBEsol": -4.87, "PBEsol on the mesh": -4.79}, "principal_values_in_HSE06_MHz": [-59.0, -42.8, -42.7], "axis_of_b_in_HSE06": "0.69 -0.69 -0.23", "quadrupole_coupling_eQVzz/h_MHz": {"HSE06": 5.17, "DD-PBE0": 4.89, "r²SCAN": 4.75, "PBEsol": 4.61, "PBEsol on the mesh": 4.56}, "η_in_HSE06": 0.0}, {"nucleus": "¹¹⁵In", "count": 1, "role": "the one with the most spin in HSE06", "place_Å": "-0.22 0.22 1.35", "neighbours": "1 O at 2.43 Å and 2 P at 2.62 Å", "spin_on_each_atom": {"HSE06": 0.346, "DD-PBE0": 0.312, "r²SCAN": 0.333, "PBEsol": 0.275, "PBEsol on the mesh": 0.277}, "spin_in_its_sphere_in_HSE06": {"s": 0.164, "p": 0.128}, "isotropic_a_MHz": {"HSE06": 4359, "DD-PBE0": 3911, "r²SCAN": 4282, "PBEsol": 3371, "PBEsol on the mesh": 3412}, "axial_b_MHz": {"HSE06": 80.8, "DD-PBE0": 73.3, "r²SCAN": 81.3, "PBEsol": 64.1, "PBEsol on the mesh": 64.5}, "principal_values_in_HSE06_MHz": [4520, 4279, 4277], "axis_of_b_in_HSE06": "-0.18 0.18 0.97"}, {"nucleus": "³¹P", "count": 2, "place_Å": "1.35 1.51 3.01", "from_the_nearest_atom_with_the_most_spin_Å": 2.62, "neighbours": "4 In at 2.55 to 2.62 Å", "spin_on_each_atom": {"HSE06": 0.111, "DD-PBE0": 0.108, "r²SCAN": 0.111, "PBEsol": 0.101, "PBEsol on the mesh": 0.102}, "spin_in_its_sphere_in_HSE06": {"s": 0.009, "p": 0.057}, "isotropic_a_MHz": {"HSE06": 165, "DD-PBE0": 143, "r²SCAN": 166, "PBEsol": 127, "PBEsol on the mesh": 126}, "axial_b_MHz": {"HSE06": 37.2, "DD-PBE0": 36.4, "r²SCAN": 36.2, "PBEsol": 33.5, "PBEsol on the mesh": 33.6}, "principal_values_in_HSE06_MHz": [239, 129, 126], "axis_of_b_in_HSE06": "0.48 0.48 0.73"}, {"nucleus": "³¹P", "count": 2, "place_Å": "1.35 1.44 -2.65", "from_the_nearest_atom_with_the_most_spin_Å": 4.46, "neighbours": "4 In at 2.56 to 2.63 Å", "spin_on_each_atom": {"HSE06": 0.018, "DD-PBE0": 0.019, "r²SCAN": 0.019, "PBEsol": 0.019, "PBEsol on the mesh": 0.02}, "spin_in_its_sphere_in_HSE06": {"s": 0.002, "p": 0.007, "d": 0.001}, "isotropic_a_MHz": {"HSE06": 35.7, "DD-PBE0": 34.8, "r²SCAN": 38.1, "PBEsol": 34.9, "PBEsol on the mesh": 31.7}, "axial_b_MHz": {"HSE06": 5.29, "DD-PBE0": 5.49, "r²SCAN": 5.82, "PBEsol": 5.48, "PBEsol on the mesh": 5.91}, "principal_values_in_HSE06_MHz": [46.3, 30.5, 30.3], "axis_of_b_in_HSE06": "-0.22 -0.14 0.97"}, {"nucleus": "³¹P", "count": 2, "place_Å": "-4.48 -1.41 6.03", "from_the_nearest_atom_with_the_most_spin_Å": 6.53, "neighbours": "4 In at 2.56 Å", "spin_on_each_atom": {"HSE06": 0.011, "DD-PBE0": 0.012, "r²SCAN": 0.013, "PBEsol": 0.013, "PBEsol on the mesh": 0.014}, "spin_in_its_sphere_in_HSE06": {"s": 0.001, "p": 0.006}, "isotropic_a_MHz": {"HSE06": 18.9, "DD-PBE0": 18.0, "r²SCAN": 21.1, "PBEsol": 17.8, "PBEsol on the mesh": 16.3}, "axial_b_MHz": {"HSE06": 3.93, "DD-PBE0": 4.13, "r²SCAN": 4.19, "PBEsol": 4.18, "PBEsol on the mesh": 4.7}, "principal_values_in_HSE06_MHz": [26.8, 15.2, 14.8], "axis_of_b_in_HSE06": "-0.61 -0.43 0.67"}, {"nucleus": "³¹P", "count": 2, "place_Å": "-1.51 -4.35 6.00", "from_the_nearest_atom_with_the_most_spin_Å": 6.65, "neighbours": "4 In at 2.56 to 2.57 Å", "spin_on_each_atom": {"HSE06": 0.011, "DD-PBE0": 0.011, "r²SCAN": 0.012, "PBEsol": 0.013, "PBEsol on the mesh": 0.011}, "spin_in_its_sphere_in_HSE06": {"s": 0.001, "p": 0.006}, "isotropic_a_MHz": {"HSE06": 13.8, "DD-PBE0": 12.7, "r²SCAN": 15.3, "PBEsol": 12.4, "PBEsol on the mesh": 14.9}, "axial_b_MHz": {"HSE06": 3.74, "DD-PBE0": 4.11, "r²SCAN": 4.03, "PBEsol": 4.44, "PBEsol on the mesh": 3.85}, "principal_values_in_HSE06_MHz": [21.3, 10.2, 9.98], "axis_of_b_in_HSE06": "0.28 0.69 -0.67"}, {"nucleus": "³¹P", "count": 1, "place_Å": "-4.47 4.47 0.10", "from_the_nearest_atom_with_the_most_spin_Å": 6.14, "neighbours": "4 In at 2.55 to 2.58 Å", "spin_on_each_atom": {"HSE06": 0.009, "DD-PBE0": 0.01, "r²SCAN": 0.01, "PBEsol": 0.011, "PBEsol on the mesh": 0.01}, "spin_in_its_sphere_in_HSE06": {"p": 0.005}, "isotropic_a_MHz": {"PBEsol": 6.21, "PBEsol on the mesh": 8.81}, "axial_b_MHz": {"HSE06": 3.26, "DD-PBE0": 3.74, "r²SCAN": 3.57, "PBEsol": 4.11, "PBEsol on the mesh": 3.26}, "principal_values_in_HSE06_MHz": [11.9, 2.2, 2.02], "axis_of_b_in_HSE06": "-0.66 0.66 -0.35"}], "agreement_between_methods": {"about": "Each is against HSE06. The overlap is 1 − Σ|s − s′|/Σ(|s| + |s′|) over all atoms, and is 1 where their spins are the same. The counts and the mean are over the shells above that have a principal value of 5 MHz or more in HSE06, and the mean is of the changes' sizes, in the principal value whose axis lies nearest to that of HSE06's largest.", "DD-PBE0": {"overlap_of_the_atoms'_spins": 0.96, "shells_with_the_same_sign_of_a": "8 of 8", "same_strongest_shell": true, "mean_change_in_the_largest_principal_value_percent": 5}, "r²SCAN": {"overlap_of_the_atoms'_spins": 0.97, "shells_with_the_same_sign_of_a": "8 of 8", "same_strongest_shell": true, "mean_change_in_the_largest_principal_value_percent": 8}, "PBEsol": {"overlap_of_the_atoms'_spins": 0.9, "shells_with_the_same_sign_of_a": "8 of 8", "same_strongest_shell": true, "mean_change_in_the_largest_principal_value_percent": 11}}, "host_crystal": {"space_group": "F-43m", "primitive_cell_Å": ["2.9534 -2.9534 0.0000", "-2.9534 0.0000 -2.9533", "2.9534 2.9534 0.0000"], "supercell_matrix": [[-3, -6, -3], [-3, 0, 3], [-3, 0, -3]], "nearest_image_Å": 17.7}, "run_times": ["a rough start in PBEsol or PBEsol+U, an HSE06 relaxation, and the couplings in HSE06 and then in the three other methods, and in PBEsol on a mesh, in VASP (216 atoms): 23,985 s on 32 vCPUs (AMD EPYC)."]}